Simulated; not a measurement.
{"formula": "CoMn2Fe3(PO4)6", "space_group": "P1", "property": "Bader charges", "method": {"name": "r²SCAN+U (U = 2.3 eV on Co, 1.7 eV on Mn and 2.5 eV on Fe), with Bader's analysis of the density", "program": "our DFT code", "known_error": "In our tests on over 100 crystals, our DFT code's and VASP's mean charges of an element differed by 0.01 e in the median, and by about 0.3 e at most, in perchlorates, where our DFT code's match a calculation with all the electrons."}, "notes": ["Sites are numbered by element in the order of the structure's list, and are given only where an element's atoms differ by 0.05 e or more.", "A Bader charge is not an oxidation state: in a salt it's usually smaller, and in an alloy it also counts how the atoms share the space.", "Our own script averages the atoms' charges, and gives any maximum of the density on a bond between two like atoms of a non-metal or metalloid to those atoms.", "The remaining notes are on the crystal's structure and ground state.", "In our tests on oxides, the gap in r²SCAN with a U missed measured ones by 0.5 eV on average, and was about as often too wide as too narrow.", "r²SCAN+U can choose the wrong magnetic order, or give one to a crystal that really has none.", "With a U, an order of the d orbitals can distort a crystal far more than it really does."], "caution": "The crystal's structure or ground state is in some doubt; see the notes after the results.", "structure": {"cell": {"a": 8.203, "b": 8.235, "c": 8.558, "alpha": 93.29, "beta": 117.72, "gamma": 117.09}, "sites": [["Co", "1a", 0, 0, 0], ["Mn", "1a", 0.6972, 0.6376, 0.3393], ["Mn", "1a", 0.7005, 0.1385, 0.8406], ["Fe", "1a", 0.399, 0.2781, 0.6806], ["Fe", "1a", 0.4002, 0.7805, 0.181], ["Fe", "1a", 0.9968, 0.497, 0.5004], ["P", "1a", 0.1747, 0.3849, 0.8757], ["P", "1a", 0.2201, 0.8945, 0.8044], ["P", "1a", 0.4878, 0.1981, 0.375], ["P", "1a", 0.4951, 0.6854, 0.5906], ["P", "1a", 0.9034, 0.5933, 0.0907], ["P", "1a", 0.9109, 0.0777, 0.3054], ["O", "1a", 0.0294, 0.7432, 0.6083], ["O", "1a", 0.0537, 0.4568, 0.7346], ["O", "1a", 0.1211, 0.9768, 0.8706], ["O", "1a", 0.1235, 0.0973, 0.4462], ["O", "1a", 0.1297, 0.6335, 0.1638], ["O", "1a", 0.2661, 0.2996, 0.8046], ["O", "1a", 0.2694, 0.6451, 0.5209], ["O", "1a", 0.2758, 0.1803, 0.2355], ["O", "1a", 0.3373, 0.8211, 0.9455], ["O", "1a", 0.3682, 0.5375, 0.0709], ["O", "1a", 0.4026, 0.0521, 0.7825], ["O", "1a", 0.5032, 0.0362, 0.3053], ["O", "1a", 0.5239, 0.5301, 0.6608], ["O", "1a", 0.5352, 0.2033, 0.5724], ["O", "1a", 0.5384, 0.6945, 0.4304], ["O", "1a", 0.6655, 0.889, 0.7487], ["O", "1a", 0.6713, 0.4029, 0.4005], ["O", "1a", 0.7271, 0.8747, 0.2809], ["O", "1a", 0.7341, 0.389, 0.9317], ["O", "1a", 0.8571, 0.5818, 0.2492], ["O", "1a", 0.8652, 0.0688, 0.1074], ["O", "1a", 0.8732, 0.7468, 0.0186], ["O", "1a", 0.8979, 0.2427, 0.3718], ["O", "1a", 0.9971, 0.2299, 0.9037]], "relaxed_in": "r²SCAN+U (U = 2.3 eV on Co, 1.7 eV on Mn and 2.5 eV on Fe)", "starting_structure": "a calculated one from the Materials Project"}, "values": {"mean_charges_e": {"Co": 1.87, "Mn": 1.93, "Fe": 2.05, "P": 3.9, "O": -1.47}, "charges_of_unlike_sites_e": {"O1": -1.5, "O2": -1.48, "O3": -1.43, "O4": -1.48, "O5": -1.49, "O6": -1.49, "O7": -1.49, "O8": -1.46, "O9": -1.49, "O10": -1.5, "O11": -1.44, "O12": -1.49, "O13": -1.49, "O14": -1.5, "O15": -1.46, "O16": -1.45, "O17": -1.43, "O18": -1.44, "O19": -1.45, "O20": -1.45, "O21": -1.47, "O22": -1.47, "O23": -1.49, "O24": -1.42}, "mean_basin_volumes_Å3": {"Co": 7.8, "Mn": 9.2, "Fe": 7.6, "P": 2.8, "O": 14.9}}, "ground_state": {"method": "r²SCAN+U", "program": "our DFT code", "energy_above_hull_meV_per_atom": 60, "magnetic_order": "ferrimagnetic", "kind_of_order_is_decided_in_this_method": false}, "notes_on_the_results": {"notes": ["The remaining notes are on the crystal's structure and ground state.", "The crystal's relaxation began in space group R3 with 36 atoms in the primitive cell, and didn't keep that symmetry."]}, "run_times": {"this_property": ["Our DFT code, r²SCAN+U single point with Bader charges (72 atoms, 64 k-points, spin-polarised): 29 min on 16 vCPUs (AMD EPYC)."]}}